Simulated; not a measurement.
{"formula": "ErSi", "space_group": "Cmcm", "property": "relaxed structure and ground state", "method": {"name": "LAK", "program": "VASP 6.6.1", "in_general": "The crystal is relaxed with density functional theory in VASP, a plane-wave PAW code, using LAK, a meta-GGA functional, with spin. DFT starts from a learned potential's guess (PET-MAD or PET-OMat) where that lies near the starting structure, and from the starting structure too where the guess goes far. A few collinear magnetic orders are tried wherever a moment survives, and the relaxation keeps the starting symmetry unless such an order lowers it. All this is at 0 K, for perfectly ordered crystals, without zero-point energy, spin–orbit coupling, a Hubbard U or long-range dispersion forces. VASP gives the energies, forces and stresses, and our own optimiser moves the atoms and the cell, with the stress corrected for the finite cutoff.", "caveats": ["Holding 4f in the core can leave false steps in formation energy against La and Lu, which keep it in the valence. We haven't measured them in LAK. A frozen 4f shell overstates the lanthanides' contraction. In our r²SCAN tests against measured cells, insulators' volumes were typically 2% too large with Pr or Nd and 1 to 2% too small with Dy to Tm, against 0.5% too large with Y, La or Lu.", "Our PAW files hold the 4f electrons of Er in the core, as those of a trivalent ion, so its 4f moments and levels are left out unless a method treats that shell by name."]}, "notes": ["Er is calculated as trivalent, with its 4f electrons held in the core, so their moment and levels are left out.", "Holding 4f in the core can leave false steps in formation energy against La and Lu, which keep it in the valence. We haven't measured them in LAK. A frozen 4f shell overstates the lanthanides' contraction. In our r²SCAN tests against measured cells, insulators' volumes were typically 2% too large with Pr or Nd and 1 to 2% too small with Dy to Tm, against 0.5% too large with Y, La or Lu."], "structure": {"cell": {"a": 4.25, "b": 10.456, "c": 3.803}, "sites": [["Er", "4c", 0, 0.1407, 0.25], ["Si", "4c", 0, 0.4241, 0.25]], "relaxed_in": "LAK", "starting_structure": "a measured one from the Crystallography Open Database", "before_relaxation": {"space_group": "Cmcm", "cell": {"a": 4.195, "b": 10.353, "c": 3.779}, "sites": [["Er", "4c", 0, 0.142, 0.25], ["Si", "4c", 0, 0.413, 0.25]]}}, "values": {"volume_Å3_per_atom": 21.12, "density_g_per_cm3": 7.68, "formation_energy_eV_per_atom": -0.777, "band_gap_eV": 0.0, "magnetic_order_without_4f_moments": "none"}, "measured": ["Measured at an unlisted temperature: a = 4.195 Å, b = 10.353 Å and c = 3.779 Å (Thuéry et al., Journal of Magnetism and Magnetic Materials 109, 197, 1992; COD 1528129). The relaxed volume is 3.0% larger. In the measured cell, the relaxed fractional coordinates put every atom within 0.12 Å of its measured place."], "notes_on_the_results": {"notes": ["Relaxed ErSi: space group Cmcm, 4 atoms in the primitive cell, 21.12 Å³ per atom, 7.68 g/cm³", "Neighbours: Er has 7 Si (4 at 2.93, 1 at 2.96 and 2 at 3.11 Å) and 6 Er (2 at 3.50 and 4 at 3.65 Å). Si has 2 Si at 2.48 Å (100° apart) and 7 Er (4 at 2.93, 1 at 2.96 and 2 at 3.11 Å).", "Formation energy: −0.777 eV per atom, from hcp Er (space group P6_3/mmc, with weak ferromagnetic 5d moments in LAK) and Si (space group Fd-3m).", "Magnetism: no moments. No lower state came from starting with parallel spins. The first, coarse run had moments, which died in the relaxation. Er's 4f moment is left out, since its 4f electrons are held in the core.", "Band gap (LAK): none, so it is a metal. The density of states at the Fermi level, averaged over about 0.1 eV, is 0.44 per eV per atom."]}, "run_times": {"this_calculation": ["VASP, LAK single point, 3 runs (4 atoms, light settings): from 35 s (270 k-points) to 80 s (270 k-points, spin-polarised) on 4 vCPUs (AMD EPYC), summing to 2.7 min.", "The learned potential PET-OMat, finite-difference Hessian to precondition DFT's relaxation, 3 runs (4 atoms): 9 to 10 s each on 4 vCPUs (AMD EPYC), summing to 29 s.", "VASP, LAK relaxation, 3 runs (4 atoms): from 1.7 min (216 k-points, spin-polarised, 3 steps) to 2.2 min (1,408 k-points, 4 steps) on 16 vCPUs (AMD EPYC), summing to 5.6 min.", "VASP, LAK single point with band energies (4 atoms, 480 k-points, bands at 238 k-points): 5.1 min on 4 vCPUs (AMD EPYC).", "Together these used 2.1 vCPU-hours."]}}